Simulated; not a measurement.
{"formula": "Y4Co4In", "space_group": "C2/m", "property": "magnetic ground state among collinear orders", "method": {"name": "r²SCAN", "program": "dft", "known_error": "On metals of V to Ni other than oxides and halides in our tests, it told rightly whether a magnet has a net moment or is an antiferromagnet in 82 of 96, made strong magnets' net moments 14% too large on average, and gave moments to 13 of 22 that have no magnetic order. Its competing phases and elements may have used any of our builds. Put on one zero, their energies agreed within 0.13 meV per atom in nine of ten, but about one magnetic run in fifty ended in another state."}, "notes": ["The moments are spins alone, and a site's is that within a sphere whose radius is about 0.4 of its atom's shortest bond.", "A label such as Y1 counts that element's sites, in the structure's order.", "r²SCAN puts the magnetic metals Cr, Fe and Co too low in energy beside many of their compounds, so one that has been made can seem unstable, most of all where that element is among its competing phases.", "Plain r²SCAN's moments in the antiferromagnetic metals that we tested were about right where the measured ones are large, but 1 to 2 μB too high where those are about 2 μB or less. Plain r²SCAN also gives moments, small or large, to many metals that have no magnetic order."], "caution": "Some of these results are doubtful; see the notes after them.", "structure": {"cell": {"a": 10.14, "b": 4.276, "c": 9.121, "beta": 111.47}, "sites": [["Y", "4i", 0.1096, 0, 0.3876], ["Y", "4i", 0.2463, 0, 0.8378], ["Co", "4i", 0.4137, 0, 0.3831], ["Co", "4i", 0.4605, 0, 0.1628], ["In", "2a", 0, 0, 0]], "relaxed_in": "r²SCAN", "starting_structure": "a guess, made by putting other elements into another crystal's structure, and relaxing or resizing it with learned potentials"}, "values": {"magnetic_order": "antiferromagnetic", "kind_of_order_is_decided_in_this_method": true, "net_moment_μB_per_formula_unit": 0.0, "site_moments_μB": {"Y1": [0.14, -0.14], "Co1": [1.4, -1.4], "Co2": [1.34, -1.34], "In": [0.04, -0.04]}, "list_of_orders": [{"order": "the ground state's order (spins opposed in none of the Co1–Co1 pairs at 2.20 Å, none of the Co2–Co2 pairs at 3.37 Å, none of the Co1–Co1 pairs at 4.25 Å and all of the Co2–Co2 pairs at 4.76 Å)", "energy_meV_per_magnetic_atom": -32}, {"order": "spins opposed in none of the Co1–Co1 pairs at 2.20 Å, all of the Co2–Co2 pairs at 3.37 Å, all of the Co1–Co1 pairs at 4.25 Å and half of the Co2–Co2 pairs at 4.76 Å", "energy_meV_per_magnetic_atom": -25}, {"order": "spins opposed in none of the Co1–Co1 pairs at 2.20 Å, none of the Co2–Co2 pairs at 3.37 Å, all of the Co1–Co1 pairs at 4.25 Å and half of the Co2–Co2 pairs at 4.76 Å", "energy_meV_per_magnetic_atom": -15.4}, {"order": "parallel spins", "energy_meV_per_magnetic_atom": 0}, {"order": "spins opposed in all of the Co1–Co1 pairs at 2.20 Å, all of the Co2–Co2 pairs at 3.37 Å, all of the Co1–Co1 pairs at 4.25 Å and half of the Co2–Co2 pairs at 4.76 Å", "energy_meV_per_magnetic_atom": 43}]}, "ground_state": {"method": "r²SCAN", "program": "dft", "energy_above_hull_meV_per_atom": 91}, "notes_on_the_results": {"notes": ["By their coarse meshes of k-points, the list's energies can be several meV off.", "Spins are parallel out to 4.28 Å, and opposed in all of the Co2–Co2 pairs at 4.73 Å and in all of the Co1–Co2 pairs at 4.79 Å. The spins form alternating (010) layers, 2.1 Å apart.", "This is the lowest state found from 25 collinear starts. The list's distances and energies, per Co, are from rougher runs with fewer k-points, on the structure relaxed from parallel spins. With the two compared states relaxed and with the full k-points, this state lies 34 meV per Co below parallel spins. The list leaves out further states, from +0.3 up."]}}